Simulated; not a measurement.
{"formula": "BaPtAuSn2", "space_group": "P4/nmm", "property": "Mössbauer parameters", "of": {"nucleus": "119Sn"}, "method": {"name": "r²SCAN", "program": "dft", "known_error": "In our tests its isomer shifts missed 27 measured ones by 0.12 mm/s on average, and its splittings were typically a quarter off, and too large for tin(II)."}, "notes": ["The parameters are for atoms at rest. Velocities are for the γ ray of 23.87 keV. The splitting has the sign of eQVzz, for the excited level's tabulated quadrupole moment Q of −132 mb (Stone, IAEA, INDC(NDS)-0833, 2021). A site's number counts its element's sites in the structure's order.", "The isomer shift is against CaSnO₃ or SnO₂, from the density at the nucleus by a straight line that is fitted to the measured shifts of 27 sites. How well it ranks similar crystals hasn't been tested.", "Spin–orbit coupling is left out, which can move the gradients at and beside Pt, Au and Sn. In our tests it moved some heavy elements' by next to nothing, and Bi's in Bi₂Se₃ by over half."], "structure": {"origin_choice": 2, "cell": {"a": 4.823, "c": 10.806}, "sites": [["Ba", "2c", 0.25, 0.25, 0.2468], ["Pt", "2c", 0.25, 0.25, 0.6168], ["Au", "2a", 0.75, 0.25, 0], ["Sn", "2b", 0.75, 0.25, 0.5], ["Sn", "2c", 0.25, 0.25, 0.8653]], "relaxed_in": "r²SCAN", "starting_structure": "a calculated one from the Open Quantum Materials Database"}, "values": {"sites": {"Sn1": {"isomer_shift_mm_per_s": 1.8, "quadrupole_splitting_mm_per_s": 0.63, "Vzz_1e21_V_per_m2": -7.59, "asymmetry": 0, "Vzz_axis": "along c"}, "Sn2": {"isomer_shift_mm_per_s": 1.98, "quadrupole_splitting_mm_per_s": 0.02}}, "mean_isomer_shift_mm_per_s": 1.89}, "ground_state": {"method": "r²SCAN", "program": "dft", "energy_above_hull_meV_per_atom": 0, "magnetic_order": "none"}, "notes_on_the_results": {"notes": ["At Sn2, a coarser mesh of k-points changes the quadrupole splitting by 0.01 mm/s.", "So its gradient, in 10²¹ V/m², isn't given as a value: Vzz = −0.28 along c (towards a neighbouring Pt) and η = 0.", "By Löwdin's projections, Sn1's valence shell holds 1.41 s and 2.65 p electrons, of which the p orbital along the axis of Vzz holds 0.97 electrons, and the two across it 0.84 each on average; Sn2's valence shell holds 1.50 s and 2.88 p electrons, of which the p orbital along the axis of Vzz holds 0.93 electrons, and the two across it 0.98 each on average. These counts move charge from anions to cations, so they compare only between sites with like neighbours, and to about 0.03 electron. In our tests an imbalance of under 0.2 electron followed the gradient poorly. In a few test crystals an s electron was worth about +3.6 mm/s of shift, and a p electron −0.4."]}, "run_times": {"this_property": ["r²SCAN single point with electric field gradients (10 atoms, 1,568 k-points): 20 s on 16 vCPUs (AMD EPYC).", "r²SCAN single point with electric field gradients (10 atoms, 726 k-points): 31 s on 4 vCPUs (AMD EPYC).", "r²SCAN single point (10 atoms, 384 k-points): 33 s on 4 vCPUs (AMD EPYC).", "Together these used 9.6 vCPU-minutes."]}}